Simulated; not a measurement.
{"material": "amorphous SiO₂/largely crystalline HfO₂ with an oxide layer of 75% Mg and 25% B", "family": "dipole layers between amorphous silica and largely crystalline hafnia", "design": {"dopant": "Mg", "codopant": "B", "share": 25}, "added_cations_1e14_per_cm2": {"B": 1.81, "Mg": 5.44}, "method": "Learned potentials made this structure. NEP89 quenched the two films, and PET-MAD relaxed them, and then, with every mass set to 25 u, melted the middle of the stack at 5000 K, held it at 3200 K for 4.5 ps, cooled it to 1400 K in 9 ps and then to 100 K, and relaxed it. r²SCAN at 500 eV (PAW, Γ point, dipole correction) then relaxed it for up to 12 steps, towards 0.12 eV/Å. Atoms tagged 0 stayed where the potentials put them, and those tagged 2 moved as one body. The undoped stacks' and crystalline oxides' values were calculated beforehand in the DFT code, with the same PAW files. A threshold shift is the vacuum step of a blank, which is the same stack with a layer of HfO₂, less this stack's.", "check_against_measurements": "This method missed its check: for six elements, differences between mean shifts were 0.32 V off, where 0.25 was allowed and predicting no change gives 0.44. That supports a large change's direction, and not its size. The other quantities are unchecked.", "limits": "There is no silicon channel, gate metal or fixed charge, and the layer was put at the interface by hand. The potentials have no explicit long-range electrostatics. PET-MAD's energies favour large dipoles more than r²SCAN's do, so it probably exaggerates differences between layers. The slab's free faces can set its gap. The melt's height is fixed by an assumed volume for each oxide, which the added thickness mostly repeats.", "note": "This is one small glass. Its step scatters from glass to glass by 0.6 to 1.2 V, depending on the layer, so only the mean of many is a prediction. A state's shares are as the DFT code divides it among the atoms, and another division would give other shares.", "zero_of_the_shifts": "The blank only adds HfO₂ to HfO₂, which should shift nothing, yet its vacuum step lies 0.26 ± 0.05 V from that of the stack with no layer, for an unknown cause. So the zero of these shifts is unsure by about that much, and those from the blank were mostly more negative than the measured ones. This layer's mean shift is negative from the blank and positive from the stack with no layer, so the calculation doesn't show which way it moves a threshold.", "threshold_shift_of_all_cells_V": {"mean": -0.248, "standard_error": 0.075, "cells": 127, "mean_from_the_stack_with_no_layer": 0.017}, "r2SCAN": {"vacuum_step_hafnia_less_silica_eV": -0.874, "slab_gap_eV": 4.467, "highest_filled_state_shares": {"O": 0.95, "Si": 0.0, "Hf": 0.04, "Mg": 0.01, "B": 0.0}, "lowest_empty_state_shares": {"O": 0.63, "Si": 0.08, "Hf": 0.11, "Mg": 0.17, "B": 0.02}, "threshold_shift_V": -0.803, "largest_force_left_eV_per_angstrom": 0.106, "dopants": {"B": {"effective_coordination_number": 2.9, "oxygen_bond_angstrom": 1.376, "share_of_its_oxygens_on_Si": 0.5, "share_of_its_oxygens_on_Hf": 0.33}, "Mg": {"effective_coordination_number": 3.55, "oxygen_bond_angstrom": 1.973, "share_of_its_oxygens_on_Si": 0.44, "share_of_its_oxygens_on_Hf": 0.62}}, "Si_O_Si_bridges": 42, "oxygens_on_one_Si": 12, "O_O_bonds": 0}, "structure_from_the_learned_potentials": {"cell_angstrom": [10.5, 10.5, 28.0], "elements": "O O O O Si O O Si Si Si O O Si O O O O Si Si O O O O O Si Si O Si O O O O O Si Si Si O Si Si Si Si O O O O O O Si O O O O O O O O O O Si Si Si O O Si O O Si O O O Si O O O Hf O O Hf O O O Hf O O Hf O Hf Hf O O O O Hf Hf Hf O O O Hf Hf O O O O O O O Hf Hf Hf Hf O O Hf Hf O O O O Hf O O Hf Hf O Hf O Hf O O O Hf O O O O O O Hf O O O O O O O O O O Mg B Mg Mg O O Mg O O Mg Mg B", "tags": "01001011111001110110111010011010100000000111001001101010000100000110111021211212122221222112111221122222221111111222111112112112121212122222121111111111111111111", "positions_angstrom": [[6.782, 2.084, 7.434], [8.566, 8.835, 10.603], [2.41, 1.189, 8.231], [6.141, 0.869, 5.194], [4.335, 9.336, 15.579], [6.708, 7.78, 6.463], [5.806, 10.142, 12.152], [10.435, 1.052, 11.349], [10.328, 5.207, 9.712], [5.652, 8.705, 12.984], [2.63, 3.372, 12.248], [4.824, 8.987, 5.315], [7.979, 6.825, 6.881], [6.302, 5.484, 15.138], [4.491, 6.118, 9.974], [2.875, 6.747, 12.245], [10.348, 5.186, 8.116], [2.492, 0.317, 9.628], [8.686, 7.478, 9.828], [9.706, 1.882, 7.837], [1.37, 0.755, 10.706], [7.131, 8.468, 13.643], [9.039, 4.451, 10.422], [5.014, 4.557, 7.631], [5.232, 0.785, 11.122], [10.426, 5.354, 6.501], [1.465, 5.712, 6.049], [1.11, 3.831, 11.964], [2.208, 9.293, 9.208], [2.702, 5.34, 8.327], [1.058, 4.45, 10.474], [10.083, 3.88, 5.944], [9.771, 0.218, 12.551], [9.359, 0.531, 8.671], [7.016, 2.098, 5.821], [4.957, 0.007, 5.922], [5.346, 5.989, 5.373], [6.513, 0.741, 8.291], [1.21, 9.049, 7.955], [5.143, 7.518, 5.982], [9.977, 2.309, 6.29], [5.376, 7.505, 11.956], [10.16, 6.765, 10.141], [0.423, 4.803, 13.091], [9.336, 6.486, 6.005], [7.905, 10.429, 8.31], [3.842, 0.327, 10.472], [2.366, 6.455, 7.2], [0.948, 1.643, 5.955], [5.0, 2.181, 11.944], [6.191, 1.054, 9.852], [7.331, 5.355, 7.07], [8.324, 5.308, 12.533], [8.602, 1.874, 5.481], [4.036, 3.6, 9.949], [1.222, 7.476, 7.745], [6.362, 3.542, 5.421], [3.753, 7.246, 6.846], [2.174, 0.802, 6.635], [4.27, 6.372, 11.593], [5.979, 4.816, 6.351], [10.334, 9.829, 8.23], [5.356, 10.391, 7.52], [4.13, 4.898, 8.948], [1.809, 9.721, 6.607], [9.589, 9.635, 18.859], [4.125, 3.502, 11.581], [3.577, 0.885, 5.815], [9.365, 1.102, 10.171], [4.746, 4.863, 12.234], [9.401, 4.84, 13.68], [8.545, 7.534, 8.2], [7.78, 5.739, 20.979], [9.125, 5.77, 14.976], [2.528, 6.858, 21.276], [2.577, 7.109, 18.994], [2.726, 6.043, 15.275], [9.53, 1.606, 21.277], [9.544, 4.455, 18.964], [7.778, 8.265, 20.787], [8.923, 3.318, 14.186], [4.278, 4.274, 22.376], [4.27, 3.018, 20.793], [6.028, 8.23, 22.739], [2.528, 1.609, 21.277], [7.884, 7.347, 17.015], [6.03, 6.856, 21.271], [4.277, 9.523, 22.374], [2.531, 5.424, 22.806], [0.813, 1.902, 17.169], [7.842, 10.186, 17.188], [0.775, 8.264, 20.79], [7.684, 8.656, 18.562], [2.46, 0.739, 17.445], [4.295, 3.375, 18.678], [6.031, 5.422, 22.799], [0.776, 3.015, 20.795], [8.081, 2.214, 16.96], [6.207, 1.006, 17.062], [6.029, 1.607, 21.276], [9.529, 2.979, 22.747], [2.526, 8.231, 22.745], [6.028, 0.171, 22.802], [2.529, 0.173, 22.803], [4.278, 0.492, 20.984], [7.778, 3.014, 20.792], [6.031, 4.369, 19.009], [9.537, 5.913, 17.473], [7.372, 3.789, 15.502], [0.766, 3.29, 18.686], [4.326, 8.485, 18.705], [3.08, 10.318, 15.762], [4.304, 4.938, 17.139], [0.778, 9.52, 22.374], [7.779, 9.519, 22.372], [9.529, 0.169, 22.804], [5.948, 2.554, 15.595], [2.591, 9.672, 18.708], [5.989, 7.224, 19.064], [9.579, 0.638, 17.444], [9.518, 7.126, 19.119], [7.779, 0.49, 20.985], [2.334, 5.825, 17.246], [7.785, 3.325, 18.772], [9.528, 8.228, 22.742], [0.793, 8.473, 18.649], [2.5, 4.38, 18.795], [7.78, 4.273, 22.372], [4.253, 8.115, 16.693], [9.527, 5.422, 22.801], [6.228, 1.869, 19.024], [0.779, 4.271, 22.378], [2.441, 1.898, 19.2], [6.027, 2.982, 22.744], [5.819, 9.761, 18.515], [0.779, 0.488, 20.984], [0.78, 5.737, 20.985], [2.527, 2.982, 22.749], [9.53, 6.856, 21.272], [4.27, 8.267, 20.79], [0.669, 4.655, 17.064], [4.278, 5.741, 20.984], [9.522, 1.877, 19.131], [4.382, 8.659, 14.054], [10.025, 0.258, 15.306], [0.688, 7.155, 17.158], [7.646, 6.361, 10.498], [0.735, 9.774, 16.928], [0.878, 8.782, 14.644], [9.852, 1.581, 13.951], [0.434, 9.686, 15.491], [8.43, 9.332, 12.387], [2.201, 7.417, 13.973], [0.189, 2.468, 12.18], [7.778, 4.748, 17.216], [4.412, 5.136, 15.148], [4.208, 1.788, 17.374], [5.683, 10.174, 15.681], [6.096, 5.829, 17.65], [7.546, 7.058, 15.034], [8.283, 5.35, 11.15]]}, "structure_after_r2SCAN": {"cell_angstrom": [10.5, 10.5, 28.0], "elements": "O O O O Si O O Si Si Si O O Si O O O O Si Si O O O O O Si Si O Si O O O O O Si Si Si O Si Si Si Si O O O O O O Si O O O O O O O O O O Si Si Si O O Si O O Si O O O Si O O O Hf O O Hf O O O Hf O O Hf O Hf Hf O O O O Hf Hf Hf O O O Hf Hf O O O O O O O Hf Hf Hf Hf O O Hf Hf O O O O Hf O O Hf Hf O Hf O Hf O O O Hf O O O O O O Hf O O O O O O O O O O Mg B Mg Mg O O Mg O O Mg Mg B", "tags": "01001011111001110110111010011010100000000111001001101010000100000110111021211212122221222112111221122222221111111222111112112112121212122222121111111111111111111", "positions_angstrom": [[6.782, 2.084, 7.434], [8.652, 8.904, 10.548], [2.41, 1.189, 8.231], [6.141, 0.869, 5.194], [4.594, 9.515, 15.434], [6.708, 7.78, 6.463], [5.932, 10.209, 12.051], [10.483, 1.178, 11.303], [10.391, 5.256, 9.704], [5.805, 8.768, 12.864], [2.735, 3.457, 12.248], [4.824, 8.987, 5.315], [7.979, 6.825, 6.881], [6.541, 5.702, 15.008], [4.571, 6.142, 9.899], [3.004, 6.85, 12.129], [10.348, 5.186, 8.116], [2.515, 0.322, 9.626], [8.738, 7.521, 9.815], [9.706, 1.882, 7.837], [1.401, 0.794, 10.688], [7.286, 8.562, 13.506], [9.126, 4.504, 10.45], [5.014, 4.557, 7.631], [5.262, 0.844, 11.089], [10.426, 5.354, 6.501], [1.465, 5.712, 6.049], [1.245, 3.946, 11.905], [2.216, 9.3, 9.205], [2.702, 5.34, 8.327], [1.169, 4.532, 10.408], [10.083, 3.88, 5.944], [9.807, 0.397, 12.526], [9.359, 0.531, 8.671], [7.016, 2.098, 5.821], [4.957, 0.007, 5.922], [5.346, 5.989, 5.373], [6.513, 0.741, 8.291], [1.21, 9.049, 7.955], [5.143, 7.518, 5.982], [9.977, 2.309, 6.29], [5.516, 7.57, 11.842], [10.22, 6.818, 10.117], [0.624, 4.973, 13.003], [9.336, 6.486, 6.005], [7.905, 10.429, 8.31], [3.869, 0.352, 10.469], [2.366, 6.455, 7.2], [0.948, 1.643, 5.955], [5.061, 2.226, 11.93], [6.196, 1.137, 9.818], [7.331, 5.355, 7.07], [8.5, 5.486, 12.531], [8.602, 1.874, 5.481], [4.061, 3.619, 9.952], [1.222, 7.476, 7.745], [6.362, 3.542, 5.421], [3.753, 7.246, 6.846], [2.174, 0.802, 6.635], [4.395, 6.443, 11.509], [5.979, 4.816, 6.351], [10.334, 9.829, 8.23], [5.356, 10.391, 7.52], [4.13, 4.898, 8.948], [1.809, 9.721, 6.607], [9.888, 9.89, 18.702], [4.216, 3.565, 11.578], [3.577, 0.885, 5.815], [9.384, 1.161, 10.15], [4.869, 4.938, 12.176], [9.633, 5.043, 13.628], [8.545, 7.534, 8.2], [8.076, 6.006, 20.799], [9.412, 6.016, 14.889], [2.824, 7.125, 21.096], [2.871, 7.36, 18.825], [2.988, 6.24, 15.119], [9.826, 1.873, 21.097], [9.827, 4.705, 18.786], [8.073, 8.532, 20.607], [9.178, 3.528, 14.131], [4.574, 4.541, 22.196], [4.566, 3.284, 20.612], [6.324, 8.497, 22.558], [2.823, 1.876, 21.097], [8.171, 7.591, 16.855], [6.326, 7.123, 21.09], [4.573, 9.79, 22.193], [2.826, 5.691, 22.625], [1.093, 2.134, 16.986], [8.121, 10.418, 17.036], [1.071, 8.531, 20.609], [7.981, 8.888, 18.397], [2.741, 0.979, 17.269], [4.572, 3.604, 18.5], [6.327, 5.689, 22.619], [1.072, 3.282, 20.614], [8.34, 2.446, 16.785], [6.471, 1.21, 16.892], [6.325, 1.874, 21.095], [9.825, 3.246, 22.567], [2.822, 8.498, 22.565], [6.324, 0.438, 22.622], [2.825, 0.44, 22.623], [4.574, 0.759, 20.803], [8.073, 3.281, 20.611], [6.302, 4.605, 18.839], [9.82, 6.147, 17.306], [7.598, 3.997, 15.384], [1.048, 3.534, 18.502], [4.61, 8.735, 18.549], [3.357, 10.512, 15.605], [4.575, 5.134, 16.969], [1.074, 9.787, 22.194], [8.075, 9.786, 22.192], [9.825, 0.436, 22.624], [6.186, 2.761, 15.42], [2.89, 9.923, 18.533], [6.282, 7.476, 18.89], [9.853, 0.873, 17.299], [9.799, 7.388, 18.938], [8.075, 0.757, 20.805], [2.615, 6.058, 17.089], [8.061, 3.571, 18.6], [9.823, 8.495, 22.562], [1.087, 8.712, 18.476], [2.78, 4.63, 18.63], [8.076, 4.54, 22.192], [4.525, 8.301, 16.549], [9.823, 5.689, 22.621], [6.511, 2.108, 18.84], [1.075, 4.538, 22.198], [2.727, 2.152, 19.012], [6.323, 3.249, 22.563], [6.084, 10.011, 18.328], [1.075, 0.755, 20.804], [1.076, 6.004, 20.805], [2.823, 3.248, 22.569], [9.826, 7.122, 21.092], [4.566, 8.534, 20.609], [0.951, 4.884, 16.882], [4.573, 6.008, 20.804], [9.81, 2.136, 18.952], [4.558, 8.774, 13.937], [10.261, 0.447, 15.188], [0.978, 7.387, 16.997], [7.714, 6.403, 10.485], [1.027, 10.0, 16.771], [1.127, 8.993, 14.498], [10.034, 1.786, 13.888], [0.691, 9.892, 15.353], [8.502, 9.516, 12.292], [2.412, 7.611, 13.847], [0.29, 2.608, 12.089], [8.042, 4.996, 17.059], [4.658, 5.31, 14.987], [4.492, 1.994, 17.204], [5.951, 10.347, 15.506], [6.351, 6.061, 17.482], [7.784, 7.252, 14.922], [8.391, 5.436, 11.16]]}, "run_times": ["melt and quench of 2 cells with the learned potential PET-MAD, 64 runs (161 atoms): 2,740 to 5,607 s each on 4 vCPUs (AMD EPYC, Intel Xeon).", "r²SCAN relaxation, 128 runs (161 atoms): 110 to 922 s each on 16 vCPUs (AMD EPYC, Intel Xeon).", "HSE06 single point, 4 runs (161 atoms): 529 to 701 s each on 16 vCPUs (AMD EPYC, Intel Xeon)."]}